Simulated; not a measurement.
{"formula": "PuCu2Si2", "space_group": "I4/mmm", "property": "a calculation that gave no result", "of": {"calculation": "a slab", "settings": {"faces": 3, "most_electrons": 2100, "hybrid_electrons": 1200, "states": true, "thickness": 12, "hybrid": false}, "face": "(0 0 1)", "cut": "1 of 2"}, "method": {"name": "a slab, for the crystal as relaxed in r²SCAN", "program": "dft"}, "notes": ["The remaining notes are on the crystal's structure and ground state.", "A partly filled 5f shell has several states in r²SCAN, and a calculation can end in one that is up to 0.1 eV per atom above the lowest, with another gap and another ranking of the magnetic orders. In our tests, r²SCAN's volumes for metals with moments on plutonium ran from 6% too small to 10% too large.", "The ground state's moments on plutonium are the spins alone, without the orbital moments that spin–orbit coupling brings. The real moments on plutonium, and their order, may be quite different, and in many such metals they vanish.", "DFT can miss strong correlation in the 5f bands of plutonium, so the real states at the Fermi level may be quite different.", "r²SCAN can give a metal moments that are too large, or that the real one lacks, and can choose the wrong order."], "caution": "The crystal's structure or ground state is in some doubt; see the notes after the results.", "structure": {"cell": {"a": 4.011, "c": 9.839}, "sites": [["Pu", "2a", 0, 0, 0], ["Cu", "4d", 0, 0.5, 0.25], ["Si", "4e", 0, 0, 0.3804]], "relaxed_in": "r²SCAN", "starting_structure": "a calculated one from the Materials Project"}, "ground_state": {"method": "r²SCAN", "program": "dft", "energy_above_hull_meV_per_atom": 0, "magnetic_order": "antiferromagnetic"}, "notes_on_the_results": {"notes": ["The slab of (0 0 1) gave no values. A run needed more time or memory than it was given.", "The remaining notes are on the crystal's structure and ground state.", "Spin–orbit coupling takes the ground state's density of states at the Fermi level from 0.34 to 0.51 per eV per atom. So large a change may come from a sharp peak, and is then unreliable."]}, "run_times": {"this_calculation": ["The learned potential PET-OMat, first guess at the structure, which DFT may not use (20 atoms): 7 s on 4 vCPUs (AMD EPYC).", "The learned potential PET-OMat, screening and relaxations of candidate slabs, 4 runs: from 57 s (at most 96 atoms, 1 face) to 3.1 min (at most 96 atoms, 7 faces) on 16 vCPUs (AMD EPYC), summing to 7.0 min.", "r²SCAN relaxation in a fixed cell, 2 runs (60 atoms, 25 k-points, spin-polarised, cell with vacuum, 5 steps): 51 to 55 min each on 16 vCPUs (Intel Xeon).", "r²SCAN relaxation in a fixed cell, 2 runs (spin-polarised, cell with vacuum): 2.1 h (60 atoms, 25 k-points, 4 steps) and 3.0 h (40 atoms, 35 k-points, 5 steps) on 32 vCPUs.", "r²SCAN single point, with its SCF unconverged, 6 runs (60 atoms, 49 k-points, spin-polarised, cell with vacuum): 30 min to 3.1 h each on 32 vCPUs, summing to 6.8 h.", "r²SCAN single point, with its SCF unconverged (40 atoms, 70 k-points, spin-polarised, cell with vacuum): 90 min on 16 vCPUs (Intel Xeon).", "r²SCAN single point, out of memory, 3 runs (60 atoms, 49 k-points, spin-polarised, cell with vacuum): 3 s each on 32 vCPUs (Intel Xeon), summing to 9 s.", "r²SCAN relaxation in a fixed cell, with its SCF unconverged, 2 runs (spin-polarised, cell with vacuum): 24 min (40 atoms, 35 k-points) and 59 min (60 atoms, 25 k-points) on 16 vCPUs (Intel Xeon).", "r²SCAN relaxation in a fixed cell, with its SCF unconverged, 2 runs (80 atoms, 20 k-points, spin-polarised, cell with vacuum): 73 to 94 min each on 32 vCPUs (Intel Xeon).", "r²SCAN single point (40 atoms, 70 k-points, spin-polarised, cell with vacuum): 93 min on 32 vCPUs (AMD EPYC).", "r²SCAN single point (20 atoms, 630 k-points, spin-polarised): 6.6 min on 16 vCPUs (AMD EPYC).", "r²SCAN relaxation in a fixed cell, out of memory (80 atoms, 20 k-points, spin-polarised, cell with vacuum): 5 s on 32 vCPUs (Intel Xeon).", "Together these used 596 vCPU-hours."]}}